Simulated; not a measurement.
{"formula": "RbSn2Br5", "space_group": "I4/mcm", "property": "relaxed structure and ground state", "method": {"name": "BLYP", "program": "dft", "in_general": "The crystal is relaxed with density functional theory in a plane-wave PAW code, using BLYP, a GGA functional, with spin. DFT starts from a learned potential's guess (PET-MAD or PET-OMat) where that lies near the starting structure, and from the starting structure too where the guess goes far. A few collinear magnetic orders are tried wherever a moment survives, and the relaxation keeps the starting symmetry unless such an order lowers it. All this is at 0 K, for perfectly ordered crystals, without zero-point energy, spin–orbit coupling, a Hubbard U or long-range dispersion forces."}, "values": {"volume_Å3_per_atom": 40.46, "density_g_per_cm3": 3.71, "formation_energy_eV_per_atom": -1.079, "band_gap_eV": 2.54, "least_direct_gap_eV": 2.65, "magnetic_order": "none"}, "structure": {"cell": {"a": 9.012, "c": 15.939}, "sites": [["Rb", "4a", 0, 0, 0.25], ["Sn", "8h", 0.1972, 0.6972, 0], ["Br", "4c", 0, 0, 0], ["Br", "16l", 0.1617, 0.6617, 0.37]], "relaxed_in": "BLYP", "starting_structure": "a calculated one from the Materials Project", "before_relaxation": {"space_group": "I4/mcm", "cell": {"a": 8.472, "c": 15.096}, "sites": [["Rb", "4a", 0, 0, 0.25], ["Sn", "8h", 0.1815, 0.6815, 0], ["Br", "4c", 0, 0, 0], ["Br", "16l", 0.1631, 0.6631, 0.3672]]}}, "notes_on_the_results": {"notes": ["Relaxed RbSn₂Br₅: space group I4/mcm, 16 atoms in the primitive cell, 40.46 Å³ per atom, 3.71 g/cm³", "Neighbours: Rb has 10 Br (8 at 3.88 and 2 at 3.98 Å). Sn has 4 Br (2 at 2.74 and 2 at 3.26 Å, the nearest two 98° apart) [SnBr₄, all to one side, with angles of 82, 98 and 156°; 4 more Br at 3.85 Å]. Br1 has 4 Sn at 3.26 Å and 2 Rb at 3.98 Å. Br2 has 1 Sn at 2.74 Å and 2 Rb at 3.88 Å.", "Formation energy: −1.079 eV per atom, from bcc Rb (space group Im-3m), grey Sn (space group Fd-3m) and solid Br₂ (space group Cmce).", "Magnetism: no moments survive from a start with parallel spins.", "Band gap (BLYP): 2.54 eV, indirect, from a point near k = (0.3, 0.27, 1) to Γ. The least direct gap is 2.65 eV, at a point near k = (0.24, 0.24, 0.94). Here k is in the reciprocal axes of the conventional cell."]}, "run_times": {"this_calculation": ["BLYP single point (16 atoms, 16 k-points, spin-polarised): 9 s on 4 vCPUs (AMD EPYC).", "BLYP relaxation, 2 runs (16 atoms, 16 k-points): 14 s (3 steps) and 27 s (8 steps) on 4 vCPUs (AMD EPYC).", "BLYP relaxation (16 atoms, 75 k-points, 2 steps): 6 s on 16 vCPUs (AMD EPYC).", "BLYP single point with band energies, 3 runs (16 atoms, 16 k-points): from 19 s (bands at 25 k-points) to 46 s (bands at 33 k-points) on 4 vCPUs, summing to 86 s.", "Together these used 11 vCPU-minutes."]}}